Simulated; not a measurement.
{"series": "On surfaces of GaF₃, a metal atom takes 3 HCOO in exchange for the surface's halide", "what_changes": "the face or the site", "about": "These values are gathered from the members' own records, and the series may have further members that aren't given here. A pair of members is compared in the methods that have both. The methods disagree on it if two put it in opposite orders, each by more than any stated margin, and it's otherwise too close to tell if one is within that margin. Signs are counted likewise. A percentage is null where the mean size is within the margin. Agreement between methods doesn't show that they're right.", "quantities": [{"quantity": "the energy to take up the last ligand from its acid, in eV", "methods_and_checks": ["A model of a step in thermal atomic layer etching. Materials and reagents are varied systematically, so this pair needn't be a known or workable etch. Each value is the energy of its equation's right side less the left, so a large positive one is a very unfavourable step. What isn't in square brackets is a gas. Each gas is the one written molecule, though some would condense or form dimers, as those of Al and Ga do strongly. Plane-wave PAW DFT, with no zero-point terms. Learned potentials proposed the structures, r²SCAN+rVV10 converged them, and any other method is a single point on those. RPBE has no dispersion term, so can put a state that dispersion binds, as it does a large adsorbed molecule, far too high. This sort missed our check against the temperatures at which chlorosilanes and TiCl₄ begin to etch fluoride powders, which tests only an order. Over 17 cases, the energy of an atom's whole removal from one flat face in r²SCAN+rVV10 put 28 of 38 like pairs (74%) in the measured order, where the mark was 75% and chance gives 50%. Those cases rest on seven slabs, and no other ligand or sort of surface was tested. With two or more ligands on the atom, one search alone can miss a far lower form. "], "members": [{"member": "GaF₃(01-12) at its fivefold site", "note": "[Ga with 2 HCOO] + HCOOH → [Ga with 3 HCOO] + HF. By a learned potential, the surface with 3 HCOO on its Ga atom and 3 F fewer is metastable by about 1.3 eV.", "r²SCAN+rVV10": 0.29, "HSE06-D3(BJ)": 0.46, "rev-vdW-DF2": 0.41, "RPBE": 1.13, "ωB97M-V": 0.26}, {"member": "GaF₃(01-12) at its sixfold site", "note": "[Ga with 2 HCOO] + HCOOH → [Ga with 3 HCOO] + HF. By a learned potential, the surface with 3 HCOO on its Ga atom and 3 F fewer is metastable by about 1.0 eV.", "r²SCAN+rVV10": -0.02, "HSE06-D3(BJ)": 0.1, "rev-vdW-DF2": 0.09, "RPBE": 0.7, "ωB97M-V": -0.01}, {"member": "GaF₃(01-12) with one added GaF₃ unit", "note": "[Ga with 2 HCOO] + HCOOH → [Ga with 3 HCOO] + HF. By a learned potential, the surface with 2 HCOO on its Ga atom and 2 F fewer is metastable by about 0.4 eV.", "r²SCAN+rVV10": -0.62, "HSE06-D3(BJ)": -0.52, "rev-vdW-DF2": -0.5, "RPBE": 0.08, "ωB97M-V": -0.63}, {"member": "amorphous GaF₃", "note": "[Ga with 2 HCOO] + HCOOH → [Ga with 3 HCOO] + HF. Its own record lists a doubt.", "r²SCAN+rVV10": 0.08, "HSE06-D3(BJ)": 0.05, "rev-vdW-DF2": 0.08, "RPBE": 0.58, "ωB97M-V": 0.03}], "agreement": {"margin": 0.03, "all methods but RPBE": {"on_each_member's_sign": {"agree": 2, "disagree": 0, "too_close_to_tell": 2}, "on_each_pair's_order": {"agree": 5, "disagree": 1}}, "all methods": {"on_each_member's_sign": {"agree": 1, "disagree": 1, "too_close_to_tell": 2}, "on_each_pair's_order": {"agree": 5, "disagree": 1}}, "HSE06-D3(BJ) against r²SCAN+rVV10": {"on_each_member's_sign": {"agree": 3, "disagree": 0, "too_close_to_tell": 1}, "on_each_pair's_order": {"agree": 5, "disagree": 1}, "mean_difference": 0.09, "mean_absolute_difference_as_percent_of_the_mean_size": 41.6, "mean_absolute_difference_in_changes_between_members_as_percent_of_their_mean_size": 21.9}, "rev-vdW-DF2 against r²SCAN+rVV10": {"on_each_member's_sign": {"agree": 3, "disagree": 0, "too_close_to_tell": 1}, "on_each_pair's_order": {"agree": 5, "disagree": 0, "too_close_to_tell": 1}, "mean_difference": 0.0875, "mean_absolute_difference_as_percent_of_the_mean_size": 34.7, "mean_absolute_difference_in_changes_between_members_as_percent_of_their_mean_size": 13.1}, "ωB97M-V against r²SCAN+rVV10": {"on_each_member's_sign": {"agree": 2, "disagree": 0, "too_close_to_tell": 2}, "on_each_pair's_order": {"agree": 6, "disagree": 0}, "mean_difference": -0.02, "mean_absolute_difference_as_percent_of_the_mean_size": 9.9, "mean_absolute_difference_in_changes_between_members_as_percent_of_their_mean_size": 7.1}, "RPBE against r²SCAN+rVV10": {"on_each_member's_sign": {"agree": 2, "disagree": 1, "too_close_to_tell": 1}, "on_each_pair's_order": {"agree": 5, "disagree": 1}, "mean_difference": 0.69, "mean_absolute_difference_as_percent_of_the_mean_size": 273.3, "mean_absolute_difference_in_changes_between_members_as_percent_of_their_mean_size": 36.7}}}, {"quantity": "the energy for the atom to leave with its ligands, in eV", "methods_and_checks": ["A model of a step in thermal atomic layer etching. Materials and reagents are varied systematically, so this pair needn't be a known or workable etch. Each value is the energy of its equation's right side less the left, so a large positive one is a very unfavourable step. What isn't in square brackets is a gas. Each gas is the one written molecule, though some would condense or form dimers, as those of Al and Ga do strongly. Plane-wave PAW DFT, with no zero-point terms. Learned potentials proposed the structures, r²SCAN+rVV10 converged them, and any other method is a single point on those. RPBE has no dispersion term, so can put a state that dispersion binds, as it does a large adsorbed molecule, far too high. This sort missed our check against the temperatures at which chlorosilanes and TiCl₄ begin to etch fluoride powders, which tests only an order. Over 17 cases, the energy of an atom's whole removal from one flat face in r²SCAN+rVV10 put 28 of 38 like pairs (74%) in the measured order, where the mark was 75% and chance gives 50%. Those cases rest on seven slabs, and no other ligand or sort of surface was tested. With two or more ligands on the atom, one search alone can miss a far lower form. "], "members": [{"member": "GaF₃(01-12) at its fivefold site", "note": "[Ga with 3 HCOO] → [vacancy] + Ga(HCOO)₃. By a learned potential, the surface with 3 HCOO on its Ga atom and 3 F fewer is metastable by about 1.3 eV. In r²SCAN+rVV10 the vacancy can heal by 1.1 eV.", "r²SCAN+rVV10": 5.27, "HSE06-D3(BJ)": 4.43, "rev-vdW-DF2": 3.98, "RPBE": 1.02, "ωB97M-V": 5.17}, {"member": "GaF₃(01-12) at its sixfold site", "note": "[Ga with 3 HCOO] → [vacancy] + Ga(HCOO)₃. By a learned potential, the surface with 3 HCOO on its Ga atom and 3 F fewer is metastable by about 1.0 eV. In r²SCAN+rVV10 the vacancy can heal by 1.0 eV.", "r²SCAN+rVV10": 5.55, "HSE06-D3(BJ)": 4.8, "rev-vdW-DF2": 4.29, "RPBE": 1.45, "ωB97M-V": 5.35}, {"member": "GaF₃(01-12) with one added GaF₃ unit", "note": "[Ga with 3 HCOO] → [vacancy] + Ga(HCOO)₃.", "r²SCAN+rVV10": 4.15, "HSE06-D3(BJ)": 3.67, "rev-vdW-DF2": 3.27, "RPBE": 1.15, "ωB97M-V": 4.12}, {"member": "amorphous GaF₃", "note": "[Ga with 3 HCOO] → [vacancy] + Ga(HCOO)₃. In r²SCAN+rVV10 the vacancy can heal by 0.1 eV. Its own record lists a doubt.", "r²SCAN+rVV10": 3.02, "HSE06-D3(BJ)": 2.79, "rev-vdW-DF2": 2.37, "RPBE": 0.82, "ωB97M-V": 3.02}], "agreement": {"margin": 0.03, "all methods but RPBE": {"on_each_member's_sign": {"agree": 4, "disagree": 0}, "on_each_pair's_order": {"agree": 6, "disagree": 0}}, "all methods": {"on_each_member's_sign": {"agree": 4, "disagree": 0}, "on_each_pair's_order": {"agree": 5, "disagree": 1}}, "HSE06-D3(BJ) against r²SCAN+rVV10": {"on_each_member's_sign": {"agree": 4, "disagree": 0}, "on_each_pair's_order": {"agree": 6, "disagree": 0}, "mean_difference": -0.575, "mean_absolute_difference_as_percent_of_the_mean_size": 12.8, "mean_absolute_difference_in_changes_between_members_as_percent_of_their_mean_size": 24.1}, "rev-vdW-DF2 against r²SCAN+rVV10": {"on_each_member's_sign": {"agree": 4, "disagree": 0}, "on_each_pair's_order": {"agree": 6, "disagree": 0}, "mean_difference": -1.02, "mean_absolute_difference_as_percent_of_the_mean_size": 22.7, "mean_absolute_difference_in_changes_between_members_as_percent_of_their_mean_size": 26.4}, "ωB97M-V against r²SCAN+rVV10": {"on_each_member's_sign": {"agree": 4, "disagree": 0}, "on_each_pair's_order": {"agree": 6, "disagree": 0}, "mean_difference": -0.0825, "mean_absolute_difference_as_percent_of_the_mean_size": 1.8, "mean_absolute_difference_in_changes_between_members_as_percent_of_their_mean_size": 7.7}, "RPBE against r²SCAN+rVV10": {"on_each_member's_sign": {"agree": 4, "disagree": 0}, "on_each_pair's_order": {"agree": 5, "disagree": 1}, "mean_difference": -3.39, "mean_absolute_difference_as_percent_of_the_mean_size": 75.3, "mean_absolute_difference_in_changes_between_members_as_percent_of_their_mean_size": 83.2}}}, {"quantity": "the energy of the whole removal from this site, in eV", "methods_and_checks": ["A model of a step in thermal atomic layer etching. Materials and reagents are varied systematically, so this pair needn't be a known or workable etch. Each value is the energy of its equation's right side less the left, so a large positive one is a very unfavourable step. What isn't in square brackets is a gas. Each gas is the one written molecule, though some would condense or form dimers, as those of Al and Ga do strongly. Plane-wave PAW DFT, with no zero-point terms. Learned potentials proposed the structures, r²SCAN+rVV10 converged them, and any other method is a single point on those. RPBE has no dispersion term, so can put a state that dispersion binds, as it does a large adsorbed molecule, far too high. This sort missed our check against the temperatures at which chlorosilanes and TiCl₄ begin to etch fluoride powders, which tests only an order. Over 17 cases, the energy of an atom's whole removal from one flat face in r²SCAN+rVV10 put 28 of 38 like pairs (74%) in the measured order, where the mark was 75% and chance gives 50%. Those cases rest on seven slabs, and no other ligand or sort of surface was tested. With two or more ligands on the atom, one search alone can miss a far lower form. "], "members": [{"member": "GaF₃(01-12) at its fivefold site", "note": "[surface] + 3 HCOOH → [vacancy] + Ga(HCOO)₃ + 3 HF. In r²SCAN+rVV10 the vacancy can heal by 1.1 eV.", "r²SCAN+rVV10": 4.03, "HSE06-D3(BJ)": 3.64, "rev-vdW-DF2": 3.21, "RPBE": 2.18, "ωB97M-V": 3.9}, {"member": "GaF₃(01-12) at its sixfold site", "note": "[surface] + 3 HCOOH → [vacancy] + Ga(HCOO)₃ + 3 HF. In r²SCAN+rVV10 the vacancy can heal by 1.0 eV.", "r²SCAN+rVV10": 3.94, "HSE06-D3(BJ)": 3.52, "rev-vdW-DF2": 3.1, "RPBE": 1.96, "ωB97M-V": 3.74}, {"member": "GaF₃(01-12) with one added GaF₃ unit", "note": "[surface] + 3 HCOOH → [vacancy] + Ga(HCOO)₃ + 3 HF.", "r²SCAN+rVV10": 2.27, "HSE06-D3(BJ)": 1.9, "rev-vdW-DF2": 1.63, "RPBE": 0.85, "ωB97M-V": 2.15}, {"member": "amorphous GaF₃", "note": "[surface] + 3 HCOOH → [vacancy] + Ga(HCOO)₃ + 3 HF. In r²SCAN+rVV10 the vacancy can heal by 0.1 eV. Its own record lists a doubt.", "r²SCAN+rVV10": 2.37, "HSE06-D3(BJ)": 2.19, "rev-vdW-DF2": 1.93, "RPBE": 1.59, "ωB97M-V": 2.33}], "agreement": {"margin": 0.03, "all methods but RPBE": {"on_each_member's_sign": {"agree": 4, "disagree": 0}, "on_each_pair's_order": {"agree": 6, "disagree": 0}}, "all methods": {"on_each_member's_sign": {"agree": 4, "disagree": 0}, "on_each_pair's_order": {"agree": 6, "disagree": 0}}, "HSE06-D3(BJ) against r²SCAN+rVV10": {"on_each_member's_sign": {"agree": 4, "disagree": 0}, "on_each_pair's_order": {"agree": 6, "disagree": 0}, "mean_difference": -0.34, "mean_absolute_difference_as_percent_of_the_mean_size": 10.8, "mean_absolute_difference_in_changes_between_members_as_percent_of_their_mean_size": 10.8}, "rev-vdW-DF2 against r²SCAN+rVV10": {"on_each_member's_sign": {"agree": 4, "disagree": 0}, "on_each_pair's_order": {"agree": 6, "disagree": 0}, "mean_difference": -0.685, "mean_absolute_difference_as_percent_of_the_mean_size": 21.7, "mean_absolute_difference_in_changes_between_members_as_percent_of_their_mean_size": 20.1}, "ωB97M-V against r²SCAN+rVV10": {"on_each_member's_sign": {"agree": 4, "disagree": 0}, "on_each_pair's_order": {"agree": 6, "disagree": 0}, "mean_difference": -0.123, "mean_absolute_difference_as_percent_of_the_mean_size": 3.9, "mean_absolute_difference_in_changes_between_members_as_percent_of_their_mean_size": 7.2}, "RPBE against r²SCAN+rVV10": {"on_each_member's_sign": {"agree": 4, "disagree": 0}, "on_each_pair's_order": {"agree": 6, "disagree": 0}, "mean_difference": -1.51, "mean_absolute_difference_as_percent_of_the_mean_size": 47.8, "mean_absolute_difference_in_changes_between_members_as_percent_of_their_mean_size": 58.8}}}]}